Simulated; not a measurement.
{"formula": "CsCmNb2O7", "space_group": "Pmc2_1", "property": "relaxed structure and formation energy", "method": {"name": "r²SCAN", "program": "dft", "known_error": "On compounds of Pa to Cm in our tests, with or without rVV10, it missed over 50 measured formation enthalpies by 0.07 to 0.08 eV per atom and 147 volumes by 2.2% on average."}, "notes": ["DFT took every step of the relaxation. No distortion of lower symmetry was looked for, except any that an order of spins or orbitals brings, so the crystal may be unstable against one.", "The values with spin–orbit coupling rest on a further run, with no atom moved and the spins started along c. All the others leave it out. With Pa to Cm we haven't tested the coupling's effect on the formation energy against measurement, and it can differ much between functionals and between programs.", "The hull is built from a list of measured and predicted phases of these elements, in the same method. Most of those were relaxed by a learned potential and then loosely by DFT, which in a few left the potential's cell as it was.", "In our tests the cohesive energies of 22 transition metals missed by 0.4 eV per atom on average, and a compound carries its elements' errors in proportion.", "In our tests the cohesive energies of Th to Cm missed by up to 1 eV per atom.", "The density takes Cm's mass number as 247.", "A label such as O1 counts that element's sites, in the structure's order.", "The formation energy is relative to bcc Cs, antiferromagnetic distorted double hcp Cm, bcc Nb and O₂ molecules.", "Our list of phases has no other structure of this formula, so none was compared.", "Nearly all the compounds of Cm from which the hull is built are copies of like elements' compounds, so a missing competing phase is likelier than usual.", "Curium has no stable isotope, so this crystal is radioactive.", "The gap in r²SCAN is typically 20 to 30% too narrow, by our tests.", "With spin–orbit coupling a gap in r²SCAN is usually too narrow, so it needn't be nearer the real one than the gap without.", "r²SCAN can choose the wrong magnetic order, or give one to a crystal that really has none."], "values": {"formation_energy_eV_per_atom": -3.041, "energy_above_hull_meV_per_atom": 14, "cohesive_energy_eV_per_atom": 6.42, "band_gap_eV": 2.29, "gap_is_direct": true, "least_direct_gap_eV": 2.29, "density_g_per_cm3": 6.7, "volume_Å3_per_atom": 15.26, "magnetic_order": "antiferromagnetic", "kind_of_order_is_decided_in_this_method": true, "net_moment_μB_per_formula_unit": 0.0, "formation_energy_with_spin_orbit_eV_per_atom": -3.034, "band_gap_with_spin_orbit_eV": 1.83, "dimensions_of_bonding": 3, "is_polar": true, "nearest_neighbours_Å": {"Nb–O": 1.76, "Cm–O": 2.32, "Cs–O": 2.99}, "neighbours": {"Cs": "10 O at 2.99 to 3.73 Å [2 more O at 4.24 Å]", "Cm": "8 O at 2.32 to 2.57 Å [2 more O at 3.17 to 3.19 Å]", "Nb": "6 O at 1.76 to 2.32 Å [NbO₆ octahedron, uneven bonds, angles 77 to 102°]", "O1": "2 Cm at 2.32 and 2.37 Å and 2 Nb at 2.32 Å", "O2": "1 Nb at 1.76 Å and 4 Cs at 2.99 to 3.34 Å", "O3": "2 Nb at 1.94 and 2.03 Å (151° apart), 1 Cm at 2.52 Å and 1 Cs at 3.73 Å", "O4": "2 Nb at 2.00 and 2.11 Å (140° apart) and 2 Cm at 2.48 and 2.57 Å"}, "shortest_distances_of_other_pairs_Å": {"Cm–Nb": 3.39, "Cs–Cs": 3.75, "Nb–Nb": 3.84, "Cm–Cm": 3.85}, "lowest_mixture_of_other_formulas": [{"formula": "CmNbO4", "space_group": "C2/c", "share_of_atoms": 0.545, "formation_energy_eV_per_atom": -3.325, "structure_is_by_analogy": true}, {"formula": "CsNbO3", "space_group": "P2_1/c", "share_of_atoms": 0.455, "formation_energy_eV_per_atom": -2.732, "structure_is_from": "the Materials Project"}], "energy_above_that_mixture_meV_per_atom": 14}, "structure": {"cell": {"a": 11.304, "b": 5.416, "c": 5.483}, "sites": [["Cs", "2a", 0, 0.2366, 0], ["Cm", "2b", 0.5, 0.2503, 0.0279], ["Nb", "4c", 0.2986, 0.2484, 0.4862], ["O", "2b", 0.5, 0.1704, 0.4524], ["O", "4c", 0.1448, 0.3009, 0.4948], ["O", "4c", 0.3083, 0.0581, 0.1674], ["O", "4c", 0.3569, 0.4633, 0.7579]], "relaxed_in": "r²SCAN", "before_relaxation": {"source": "a guess, made by putting other elements into another crystal's structure, with its cell estimated from like compounds, by learned potentials and a fit to DFT's volumes", "space_group": "Pmc2_1", "cell": {"a": 11.295, "b": 5.436, "c": 5.479}, "sites": [["Cs", "2a", 0, 0.2393, 0], ["Cm", "2b", 0.5, 0.2496, 0.0332], ["Nb", "4c", 0.2997, 0.2489, 0.4929], ["O", "2b", 0.5, 0.1708, 0.4581], ["O", "4c", 0.145, 0.3016, 0.4989], ["O", "4c", 0.3095, 0.0537, 0.1777], ["O", "4c", 0.3581, 0.4661, 0.762]]}}, "notes_on_the_results": {"notes": ["Through its 8 O, Cm shares faces with 2 Nb, edges with 2 Cm and 4 Nb, and corners with 2 Cm and 2 Nb. Through its 6 O, Nb shares a face with 1 Cm, edges with 2 Cm, and corners with 1 Cm and 5 Nb (Nb–O–Nb 140 to 157°). That count leaves out Cs.", "The relaxed crystal is itself among the listed phases, one built by analogy with a form of CsNdNb₂O₇.", "The band gap is direct, at the zone-boundary point k = (0.5, 0, 0). Here k is in the reciprocal axes of the conventional cell."]}, "run_times": {"relaxation_and_ground_state": ["r²SCAN single point, 5 runs (22 atoms, spin-polarised): from 83 s (32 k-points, light settings) to 2.0 min (36 k-points, light settings) on 4 vCPUs (Intel Xeon), summing to 8.7 min.", "r²SCAN single point, 13 runs (spin-polarised): from 23 s to 84 s (both of those: 44 atoms, 16 k-points, light settings) on 16 vCPUs, summing to 11 min.", "r²SCAN relaxation (22 atoms, 36 k-points, spin-polarised, 7 steps): 2.1 min on 16 vCPUs (Intel Xeon).", "r²SCAN single point with band energies, 3 runs (22 atoms, spin-polarised): from 16 s (18 k-points, bands at 13 k-points) to 3.1 min (144 k-points, bands at 95 k-points) on 16 vCPUs, summing to 4.1 min.", "r²SCAN+SOC single point with band energies, 2 runs (22 atoms, 18 k-points): 2.1 min (bands at 13 k-points) and 9.3 min (with a search for the band edges over many further k-points) on 16 vCPUs.", "Together these used 8.2 vCPU-hours."]}}